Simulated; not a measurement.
{"formula": "PtAl3", "space_group": "Cmcm", "property": "optical response and colour of a metal", "method": {"name": "r²SCAN", "program": "dft", "known_error": "In our tests on 21 metals, its reflectance near 633 nm missed the measured one by 4 percentage points in the median, but by 19 to 28 in copper, TiN and AuAl₂, and in an earlier test by 38 in VN."}, "notes": ["The spectrum is that of independent particles, without local fields or spin–orbit coupling. The free electrons' damping isn't calculated, but taken as 0.1 eV. The transitions between bands are smeared by 0.1 eV, and their lifetimes, which would smooth peaks and dips, are left out.", "A reflectance is a flat surface's at normal incidence, and the colour is that of its mirror reflection in daylight. They and ε are means over polarisations. The film is free-standing and has that mean ε, and the sunlight is AM1.5G. The sphere is far smaller than the wavelength, and a value for a range is a mean over photon energy.", "The lowest plasmon is taken as the first energy at which ε₁ rises through zero with an ε₂ under 2, or under 5 if that zero is sharp. The strongest peak of energy loss can lie far higher. Over 8 eV ε₁ often grazes zero, so the plasmon can be many eV wide, and another zero could have counted. Its energy hasn't been tested against measurement."], "caution": "The crystal's structure or ground state is in some doubt; see the notes after the results.", "values": {"unscreened_plasma_energy_of_free_electrons_eV": 5.38, "least_unscreened_plasma_energy_over_polarisations_eV": 4.54, "polarisation_of_plasmon_and_onset": "along a", "lowest_plasmon_eV": 18.2, "interband_onset_eV": null, "reflectance_percent": {"450 nm": 59, "550 nm": 57, "633 nm": 60, "650 nm": 61}, "permittivity_at_633_nm": {"ε1": -3.9, "ε2": 24}, "interband_ε2": {"0.5 eV": 29, "0.75 eV": 34, "1 eV": 26, "1.25 eV": 30, "1.5 eV": 35, "2 eV": 23, "3 eV": 18, "5 eV": 7.0}, "plasmonic_quality_−ε1/ε2_at_633_nm": 0.16, "colour_CIELAB": {"L*": 81, "a*": 2, "b*": -1, "C*": 2}, "sunlight_absorbed_by_an_opaque_piece_percent": 38, "daylight_through_a_10_nm_film_percent": 19, "width_of_hyperbolic_range_eV": 0.0, "absorption_of_a_small_sphere_in_water_um2_per_um3": {"400 to 700 nm": 12, "700 to 1350 nm": 4.1}, "mean_interband_ε2_from_800_to_2500_nm": 31}, "structure": {"cell": {"a": 3.801, "b": 8.793, "c": 7.803}, "sites": [["Pt", "4c", 0, 0.2215, 0.25], ["Al", "4c", 0, 0.9335, 0.25], ["Al", "8f", 0, 0.3579, 0.5462]], "relaxed_in": "r²SCAN", "starting_structure": "a calculated one from the Open Quantum Materials Database"}, "ground_state": {"method": "r²SCAN", "program": "dft", "energy_above_hull_meV_per_atom": 57, "magnetic_order": "none"}, "notes_on_the_results": {"notes": ["The free electrons' plasma energy is 5.38 eV (5.8 along a, 4.5 along b and 5.7 along c). The plasmon is given for light polarised along a, where the crystal conducts best. With the transitions between bands, the lowest plasmon lies at 18.20 eV, where that polarisation's ε₁ rises through zero and ε₂, with the free electrons' part, is 0.44.", "Up to 8 eV, the mean ε₂ of the transitions between bands has local peaks of 36 at 0.7 eV and 36 at 1.6 eV. For light polarised along a, the ε₂ of the transitions between bands is already over 1 at 0.3 eV, the lowest energy that is looked at, so no onset is given. A clear window, in which it stays under 1 just above the plasmon, is looked for only where the plasmon lies under 5 eV.", "At 633 nm, by axis, ε is −4.5 + 22i along a, 0.34 + 29i along b and −7.4 + 21i along c. Depending on the polarisation, it reflects 59% along a, 59% along b and 62% along c, a contrast of 3 points.", "The absorption of a small sphere of it in water has no strong, clear peak between 0.5 and 5 eV, but rises to 76 μm² per μm³ by 5 eV. The sphere's plasmon needs ε₁ near −3.5 and a small ε₂.", "From 1.00 eV to 2.19 eV, ε₁ is negative for one polarisation and positive for another. But to count as hyperbolic it has to be larger in size than ε₂ in both, and no such range is 0.05 eV wide. Within that stretch it comes nearest at 1.08 eV, where ε is −9.7 + 29i along a, 7.7 + 21i along b and −0.10 + 33i along c.", "The remaining notes are on the crystal's structure and ground state.", "Another structure of this formula, one built by analogy with a form of NiAl₃, in space group Pnma, lies 22 meV per atom below the crystal."]}, "run_times": {"this_property": ["r²SCAN single point with independent-particle optics (8 atoms, 432 k-points, 216-point k-mesh for the optics, 78 bands, k·p interpolation between the k-points): 85 s on 4 vCPUs (Intel Xeon)."]}}